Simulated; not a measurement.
{"formula": "Ni3Al", "space_group": "P6_3/mmc", "property": "altermagnetism and spin splitting", "method": {"name": "r²SCAN", "program": "dft", "known_error": "Its classing of a given order agreed with a second analysis for all 137 antiferromagnets in our tests, so it is as sure as the calculated order and structure."}, "caution": "The crystal's structure or ground state is in some doubt; see the notes after the results.", "values": {"is_altermagnet": false, "largest_spin_moment_within_a_sphere_μB": 0.38}, "measured": ["Measured on Ni3Al (cubic Cu3Au type (L1_2), Pm-3m): ordered moment 0.075 μB (for Ni, magnetisation)."], "structure": {"cell": {"a": 5.023, "c": 4.026}, "sites": [["Ni", "6h", 0.8356, 0.6712, 0.25], ["Al", "2c", "1/3", "2/3", 0.25]], "relaxed_in": "r²SCAN", "starting_structure": "a calculated one from the Alexandria database"}, "ground_state": {"method": "r²SCAN", "program": "dft", "energy_above_hull_meV_per_atom": 19, "magnetic_order": "antiferromagnetic", "kind_of_order_is_decided_in_this_method": false}, "notes_on_the_results": {"notes": ["In the calculated order, spins are parallel out to 2.47 Å, and opposed in 2/3 of the Ni–Ni pairs at 2.55 Å and in none at 3.50 Å. The real crystal's pattern can be another.", "It isn't an altermagnet, since a translation takes one spin's atoms to the other's, which makes the two spins' bands the same at every k-point. None of the orders that were searched is one.", "The remaining notes are on the crystal's structure and ground state.", "The crystal lies 19 meV per atom above another structure of this formula, one from the Materials Project in space group Pm-3m.", "The magnetic order is undecided, since the lowest states are too close to rank with confidence. DFT often gives a metal weak moments that the real one lacks, so this one's may not be real.", "In its magnetic order, a distortion strains the crystal by up to 0.3%, which is averaged out in the structure that is given."]}}